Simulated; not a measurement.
{"formula": "YAu", "space_group": "Pm-3m", "property": "Mössbauer parameters", "of": {"nucleus": "197Au"}, "method": {"name": "r²SCAN", "program": "dft", "known_error": "In our tests on ten salts, and no alloy, its splittings missed the measured ones by 0.4 mm/s on average, and by as much where they were small."}, "notes": ["The parameters are for atoms at rest. They are calculated with harder PAW data than usual. Velocities are for the γ ray of 77.3 keV.", "The line was fitted to shifts from −1.47 to +2.45 mm/s, so one outside that range may be further off.", "The values leave out spin–orbit coupling.", "The remaining notes are on the crystal's structure and ground state.", "A real form can lie above another if it is made at high pressure or temperature. DFT can also misrank two forms, as r²SCAN puts rutile above anatase, and hcp Co above bcc."], "values": {"sites": {"Au": {"isomer_shift_mm_per_s": null, "quadrupole_splitting_mm_per_s": 0}}}, "structure": {"cell": {"a": 3.585}, "sites": [["Y", "1a", 0, 0, 0], ["Au", "1b", 0.5, 0.5, 0.5]], "relaxed_in": "r²SCAN", "starting_structure": "a measured one from the Crystallography Open Database"}, "ground_state": {"method": "r²SCAN", "program": "dft", "energy_above_hull_meV_per_atom": 41, "magnetic_order": "none"}, "notes_on_the_results": {"notes": ["At Au the isomer shift comes out as +5.99 mm/s.", "By Löwdin's projections, Au's d orbitals hold 9.60 electrons. These counts move charge from anions to cations, so they compare only between sites with like neighbours, and to about 0.03 electron.", "The isomer shift is against a source in Pt, from the density at the nucleus by a straight line that is fitted to the measured shifts of 12 sites. It misses those by nearly a fifth of their range, so the shift isn't given as a value.", "The remaining notes are on the crystal's structure and ground state.", "The crystal lies 41 meV per atom above another structure of this formula, one from the Materials Project in space group Cmcm."]}, "run_times": {"this_property": ["r²SCAN single point with electric field gradients, 2 runs (2 atoms, 800 eV cutoff): 13 s (8,788 k-points) and 33 s (21,296 k-points) on 4 vCPUs (AMD EPYC).", "r²SCAN single point (2 atoms, 4,394 k-points): 5 s on 4 vCPUs (AMD EPYC).", "Together these used 3.4 vCPU-minutes."]}}